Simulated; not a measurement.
{"formula": "C5H7N3S", "space_group": "P2_1/c", "property": "band gap", "method": {"name": "HSE06, without phonons or spin–orbit coupling, but for the values that name the coupling", "program": "dft", "known_error": "In our tests on crystals of molecules or rare-gas atoms, HSE06's gap was 2 to 4.6 eV narrower than our G₀W₀'s and 3.8 narrower than one measured band gap, though 0.3 above one edge of absorption."}, "notes": ["HSE06's band edges were sought on its k-mesh, at points where the ground state's bands lie at or near their edges, and where its own levels pointed to a narrower gap. So a place that symmetry doesn't fix is usually taken from those bands, and is only rough.", "Coordinates of k are in the reciprocal axes of the conventional cell."], "structure": {"cell": {"a": 6.804, "b": 12.567, "c": 9.223, "beta": 128.21}, "sites": [["C", "4e", 0.0747, 0.2296, 0.2815], ["C", "4e", 0.25, 0.132, 0.9862], ["C", "4e", 0.3347, 0.5193, 0.1808], ["C", "4e", 0.3437, 0.6347, 0.138], ["C", "4e", 0.4069, 0.529, 0.6864], ["H", "4e", 0.1025, 0.5149, 0.4047], ["H", "4e", 0.1572, 0.6699, 0.0506], ["H", "4e", 0.2331, 0.0263, 0.5522], ["H", "4e", 0.2318, 0.5127, 0.2355], ["H", "4e", 0.318, 0.5362, 0.7525], ["H", "4e", 0.4206, 0.6089, 0.6469], ["H", "4e", 0.4291, 0.6443, 0.0704], ["N", "4e", 0.0553, 0.141, 0.2342], ["N", "4e", 0.0762, 0.1704, 0.8171], ["N", "4e", 0.2417, 0.0298, 0.0149], ["S", "4e", 0.4827, 0.2166, 0.155]], "relaxed_in": "r²SCAN+rVV10", "starting_structure": "a measured one from the Crystallography Open Database"}, "values": {"band_gap_eV": 4.94, "gap_type": "direct", "valence_top_at": "near k = (0.04, 0, −0.22)", "conduction_bottom_at": "near k = (0.04, 0, −0.22)", "least_direct_gap_eV": 4.94, "band_gap_with_spin_orbit_eV": 4.94}, "ground_state": {"method": "r²SCAN+rVV10", "program": "dft", "energy_above_hull_meV_per_atom": 197, "band_gap_eV": 4.05, "magnetic_order": "none"}, "notes_on_the_results": {"notes": ["Spin–orbit coupling doesn't change the gap in r²SCAN on this structure, and so is taken not to change HSE06's."]}, "run_times": {"this_property": ["HSE06 single point with band energies (64 atoms, 8 k-points, bands at 7 k-points): 34 s on 16 vCPUs (Intel Xeon).", "r²SCAN single point, 2 runs (64 atoms): 12 s (16 k-points) and 23 s (60 k-points) on 16 vCPUs (Intel Xeon).", "r²SCAN single point with band energies, 3 runs (64 atoms, 16 k-points): from 13 s (bands at 17 k-points) to 38 s (bands at 58 k-points) on 16 vCPUs (Intel Xeon), summing to 76 s.", "r²SCAN+SOC single point with band energies (64 atoms, 16 k-points, with a search for the band edges over many further k-points): 49 s on 16 vCPUs (Intel Xeon).", "Together these used 52 vCPU-minutes.", "Of these, the runs added for a study of the band edges with spin–orbit coupling (methods run: r²SCAN, r²SCAN+SOC) used 43 vCPU-minutes.", "A calculation may also rest on runs that weren't added for it."]}}